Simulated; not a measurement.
{"formula": "Mg2Ru5B4", "space_group": "Pbam", "property": "orbital make-up of the electronic states", "method": {"name": "r²SCAN, with Löwdin's projections of the states", "program": "our DFT code", "known_error": "In our tests on 61 crystals, our DFT code and VASP agreed within 0.05 eV on a centre and 1 point on a share nine times in ten, but another choice of orbitals often changes a share by 10 to 60% of itself, and typically moves a centre by 0.1 eV, or by 0.3 for an early metal's d and 0.7 for a metal's p."}, "notes": ["Our DFT code projects the states on free atoms' orbitals, made orthogonal by Löwdin's method, and our own script averages over energy, so counts and shares are approximate.", "A shell's centre is the mean energy of the middle 80% of its filled states, over all its element's atoms, and its marks are the means around their 10% and 90% points. Its count includes its share of the bonds, so a formally empty shell has one too.", "Energies are from the Fermi level, and states are counted down to −12 eV, or −17 for B 2p. A shell may have gaps between its marks, so its centre is a mean and needn't be a level. Weight in a distant band can pull a mark far out, and the centre too.", "Densities of states are of both spins, and are converged to about 5%, except beside narrow peaks and in dips. Those at the Fermi level are averaged over about 0.1 eV, so beside a steep edge they take in its tail.", "The rest of the states lies in shells that aren't named, such as most elements' outer s, or in no orbital, as between the atoms. Most metals' empty p shells aren't projected on, so their neighbours' counts and shares take in part of that weight."], "values": {"filled_shells": {"Ru 4d": {"electrons_per_atom": 7.4, "centre_eV": -2.79, "lower_mark_eV": -6.1, "upper_mark_eV": -0.6}, "B 2p": {"electrons_per_atom": 2.5, "centre_eV": -4.27, "lower_mark_eV": -7.2, "upper_mark_eV": -1.4}}, "states_at_the_fermi_level_per_eV_per_atom": 0.41, "mean_states_per_eV_per_atom_in_ranges_from_the_fermi_level": {"−1.5 to 0 eV": 0.78, "−0.3 to 0 eV": 0.48, "0 to 0.3 eV": 0.27, "0 to 1.5 eV": 0.24}, "shares_at_the_fermi_level_percent": {"Ru 4d": 85, "B 2p": 8, "the rest": 7}, "states_at_the_fermi_level_per_eV_per_atom_of_its_element": {"Ru 4d": 0.78, "B 2p": 0.093}}, "structure": {"cell": {"a": 8.358, "b": 9.993, "c": 2.947}, "sites": [["Mg", "4g", 0.1472, 0.1849, 0], ["Ru", "2b", 0, 0, 0.5], ["Ru", "4h", 0.1056, 0.7376, 0.5], ["Ru", "4h", 0.1554, 0.4521, 0.5], ["B", "4g", 0.0399, 0.5892, 0], ["B", "4g", 0.148, 0.8974, 0]], "relaxed_in": "r²SCAN", "starting_structure": "a measured one from the Crystallography Open Database"}, "ground_state": {"method": "r²SCAN", "program": "our DFT code", "energy_above_hull_meV_per_atom": 0, "magnetic_order": "none"}, "notes_on_the_results": {"notes": ["Within 1.5 eV of the Fermi level the density of states, per eV and atom and averaged over about 0.1 eV, is highest (1.00) at −0.90 eV. It stays above half of that from −2.28 to −0.18 eV, which reaches beyond those 1.5 eV. Within 1.5 eV of the Fermi level it is lowest (0.092) at +0.50 eV."]}, "run_times": {"this_property": ["Our DFT code, r²SCAN single point with density of states (22 atoms, 240 k-points, 1,232-point k-mesh for the density of states): 58 s on 16 vCPUs (AMD EPYC)."]}}